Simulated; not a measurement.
{"formula": "Pb3GeO5", "space_group": "P2_1", "property": "relaxed structure and formation energy", "method": {"name": "r²SCAN", "program": "dft", "known_error": "On oxides and halides in our tests, it missed measured formation enthalpies by 0.07 eV per atom and volumes by 1% on average. Its competing phases and elements may have used one too. Put on one zero, their energies agreed within 0.13 meV per atom in nine of ten, but about one magnetic run in fifty ended in another state."}, "notes": ["The values with spin–orbit coupling rest on a further run, with no atom moved. All the others leave it out. In our tests on four compounds of Pb, formation energies lay 0.12 eV per atom below measured enthalpies on average without the coupling, and 0.03 below with it.", "The hull is built from a list of measured and predicted phases of these elements, in the same method. Most of those were relaxed by a learned potential and then loosely by DFT, which in a few left the potential's cell as it was.", "Without spin–orbit coupling, which lowers free atoms of Tl, Pb, Bi and Po, the cohesive energy is too high.", "A label such as Pb1 counts that element's sites, in the structure's order.", "The formation energy is relative to fcc Pb, diamond Ge and O₂ molecules.", "The gap in r²SCAN is typically 20 to 30% too narrow, by our tests.", "With spin–orbit coupling a gap in r²SCAN is usually too narrow, so it needn't be nearer the real one than the gap without."], "caution": "Some of these results are doubtful; see the notes after them.", "structure": {"cell": {"a": 5.314, "b": 10.552, "c": 5.543, "beta": 93.17}, "sites": [["Pb", "2a", 0.0058, 0, 0.019], ["Pb", "2a", 0.0146, 0.7332, 0.4953], ["Pb", "2a", 0.476, 0.2487, 0.0526], ["Ge", "2a", 0.4758, 0.0082, 0.5536], ["O", "2a", 0.1248, 0.6936, 0.8933], ["O", "2a", 0.2, 0.5434, 0.4029], ["O", "2a", 0.3332, 0.0691, 0.8109], ["O", "2a", 0.3296, 0.0904, 0.3058], ["O", "2a", 0.4265, 0.8446, 0.5323]], "relaxed_in": "r²SCAN", "before_relaxation": {"source": "a measured one from the Crystallography Open Database", "space_group": "P2_1", "cell": {"a": 5.26, "b": 10.437, "c": 5.477, "beta": 92.55}, "sites": [["Pb", "2a", 0.0091, 0, 0.017], ["Pb", "2a", 0.0136, 0.7357, 0.4989], ["Pb", "2a", 0.4777, 0.25, 0.0375], ["Ge", "2a", 0.4794, 0.0067, 0.5445], ["O", "2a", 0.123, 0.707, 0.9], ["O", "2a", 0.2, 0.541, 0.415], ["O", "2a", 0.329, 0.064, 0.808], ["O", "2a", 0.336, 0.085, 0.296], ["O", "2a", 0.429, 0.8417, 0.525]]}}, "values": {"formation_energy_eV_per_atom": -1.475, "energy_above_hull_meV_per_atom": 0, "cohesive_energy_eV_per_atom": 4.42, "band_gap_eV": 2.76, "gap_is_direct": false, "least_direct_gap_eV": 2.84, "density_g_per_cm3": 8.28, "volume_Å3_per_atom": 17.24, "magnetic_order": "none", "formation_energy_with_spin_orbit_eV_per_atom": -1.384, "band_gap_with_spin_orbit_eV": 2.59, "least_direct_gap_with_spin_orbit_eV": 2.68, "dimensions_of_bonding": 3, "is_polar": true, "nearest_neighbours_Å": {"Ge–O": 1.75, "Pb–O": 2.2}, "neighbours": {"Pb1 and Pb3": "4 O at 2.20 to 2.57 Å [PbO₄, all to one side, with angles of 71 to 149°]", "Pb2": "5 O (4 at 2.29 to 2.66 and 1 at 2.99 Å) [2 more O at 3.36 to 3.44 Å]", "Ge": "4 O (1 at 1.75 and 3 at 1.77 Å) [GeO₄ tetrahedron, angles 105 to 113°]", "O1": "3 Pb (1 at 2.20, 1 at 2.22 and 1 at 2.29 Å)", "O2 and O5": "1 Ge at 1.75 to 1.77 Å and 2 Pb at 2.30 to 2.57 Å", "O3": "1 Ge at 1.77 Å and 3 Pb (1 at 2.26, 1 at 2.42 and 1 at 2.99 Å)", "O4": "1 Ge at 1.77 Å and 3 Pb (1 at 2.34, 1 at 2.47 and 1 at 2.66 Å)"}, "shortest_distances_of_other_pairs_Å": {"Pb–Ge": 3.5, "Pb–Pb": 3.59}, "lowest_mixture_of_other_formulas": [{"formula": "Pb5Ge3O11", "space_group": "P3", "share_of_atoms": 0.704, "formation_energy_eV_per_atom": -1.567, "structure_is_from": "the Materials Project"}, {"formula": "PbO", "space_group": "P4/nmm", "share_of_atoms": 0.296, "formation_energy_eV_per_atom": -1.248, "structure_is_from": "the Materials Project"}], "energy_above_that_mixture_meV_per_atom": -3}, "measured": ["Measured at an unlisted temperature: a = 5.260 Å, b = 10.437 Å, c = 5.477 Å and β = 92.55° (Zeitschrift für Kristallographie 149, 227, 1979; COD 9008276). The relaxed volume is 3.3% larger. In the measured cell, the relaxed fractional coordinates put every atom within 0.15 Å of its measured place.", "Measured: volume 16.69 Å³/atom (diffraction)."], "notes_on_the_results": {"notes": ["DFT reaches this structure both by itself and after a learned potential has taken the relaxation's first steps. No distortion of lower symmetry was looked for, except any that an order of spins or orbitals brings, so the crystal may be unstable against one.", "Through its 4 O, Pb1 shares edges with 3 Pb, and corners with 1 Pb (Pb–O–Pb 122°) and 3 Ge. Through its 5 O, Pb2 shares edges with 3 Pb and 1 Ge, and corners with 2 Pb (Pb–O–Pb 91 to 96°) and 2 Ge. Through its 4 O, Pb3 shares edges with 2 Pb, and corners with 3 Pb (Pb–O–Pb 91 to 122°) and 3 Ge. Through its 4 O, Ge shares an edge with 1 Pb, and corners with 8 Pb.", "Learned potentials relaxed some other structures of this formula and put them higher, and DFT didn't calculate them, so one may still be lower.", "No moments survive from a start with parallel spins.", "The band gap is indirect, from the zone-boundary point k = (0, 0, 0.5) to the zone-boundary point k = (0.5, 0, −0.5). The least direct gap lies at the zone-boundary point k = (0.5, 0, −0.5). Here k is in the reciprocal axes of the conventional cell."]}, "run_times": {"relaxation_and_ground_state": ["r²SCAN single point, 3 runs (18 atoms): from 11 s (18 k-points) to 36 s (128 k-points) on 4 vCPUs, summing to 78 s.", "r²SCAN single point (18 atoms, 36 k-points, spin-polarised): 3 s on one H100 GPU.", "r²SCAN relaxation, 2 runs (18 atoms, 5 steps): 26 s (24 k-points) and 1.8 min (36 k-points) on 4 vCPUs.", "r²SCAN single point with band energies (18 atoms, 36 k-points, bands at 98 k-points): 21 s on 16 vCPUs (AMD EPYC).", "r²SCAN single point with band energies (18 atoms, 36 k-points, bands at 21 k-points): 22 s on 4 vCPUs (AMD EPYC).", "r²SCAN+SOC single point with band energies, 2 runs (18 atoms, 18 k-points): 33 s (with a search for the band edges over many further k-points) and 34 s (bands at 13 k-points) on 16 vCPUs (AMD EPYC).", "Together these used 39 vCPU-minutes and 3 s of an H100."]}}